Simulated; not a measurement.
{"formula": "Na2LiIrH6", "space_group": "P-3m1", "property": "band gap", "method": {"name": "HSE06, without phonons or spin–orbit coupling, but for the values that name the coupling", "program": "dft", "known_error": "In our tests on nine compounds of Pd, Pt or Ir without moments, none an oxide, fluoride or chloride, HSE06 missed the measured gap by 0.3 eV on average, either way."}, "notes": ["If this gap lies between the filled and the empty d levels of Ir, excitations within that shell can absorb light far below it.", "The change that spin–orbit coupling makes to the gap is from HSE06 made self-consistent with it."], "values": {"band_gap_eV": 4.58, "gap_type": "indirect", "valence_top_at": "M", "conduction_bottom_at": "L", "least_direct_gap_eV": 4.63, "least_direct_gap_at": "L", "band_gap_with_spin_orbit_eV": 4.27, "least_direct_gap_with_spin_orbit_eV": 4.37}, "structure": {"cell": {"a": 5.199, "c": 4.993}, "sites": [["Na", "2d", "1/3", "2/3", 0.357], ["Li", "1a", 0, 0, 0], ["Ir", "1b", 0, 0, 0.5], ["H", "6i", 0.1496, 0.8504, 0.6986]], "relaxed_in": "r²SCAN", "starting_structure": "a calculated one from the Alexandria database"}, "ground_state": {"method": "r²SCAN", "program": "dft", "energy_above_hull_meV_per_atom": 0, "band_gap_eV": 3.61, "band_gap_with_spin_orbit_eV": 3.34, "magnetic_order": "none"}, "run_times": {"this_property": ["HSE06 single point (10 atoms, 48 k-points): 6 s on 16 vCPUs (Intel Xeon).", "HSE06+SOC single point (10 atoms, 48 k-points): 20 s on 16 vCPUs (Intel Xeon).", "Together these used 6.9 vCPU-minutes."]}}